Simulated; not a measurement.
{"formula": "Zr3AlN", "space_group": "Cmcm", "property": "core-level binding energy in X-ray photoemission", "of": {"line": "N 1s"}, "method": {"name": "HSE06 without the valence electrons' spin–orbit coupling, with a core electron lifted to the Fermi level on one atom in a supercell of 50 atoms, and the valence electrons relaxed (ΔSCF)", "program": "dft", "known_error": "In our tests without moments, this calculation in HSE06 missed 25 measured lines of B to Ti by 0.45 eV on average, mostly on the low side."}, "notes": ["The energies are the calculation's own, with no measured line to set their scale. In the supercell, the DFT code's search for a lower state of the electrons was off. Satellites, vibrations and surfaces are left out."], "values": {"binding_energy_from_the_fermi_level_eV": 396.6, "counted_from": "the Fermi level"}, "structure": {"cell": {"a": 3.37, "b": 11.54, "c": 8.996}, "sites": [["Zr", "4c", 0, 0.0451, 0.25], ["Zr", "8f", 0, 0.3733, 0.0422], ["Al", "4c", 0, 0.7474, 0.25], ["N", "4a", 0, 0, 0]], "relaxed_in": "r²SCAN", "starting_structure": "a calculated one from the Materials Project"}, "ground_state": {"method": "r²SCAN", "program": "dft", "energy_above_hull_meV_per_atom": 0, "magnetic_order": "none"}, "notes_on_the_results": {"notes": ["The same calculation in plain r²SCAN gives 396.95 eV. Part of that difference is the core's own, and alike in all of the element's crystals."]}, "run_times": {"this_property": ["HSE06 single point (10 atoms, 180 k-points): 2.3 min on 16 vCPUs (AMD EPYC).", "HSE06 ΔSCF core-level binding energy from a ground state and a spin-polarised core-hole run (50 atoms, 36 k-points): 40 min on 32 vCPUs (Intel Xeon).", "r²SCAN single point (10 atoms, 180 k-points): 6 s on 4 vCPUs (AMD EPYC).", "r²SCAN ΔSCF core-level binding energy from a ground state and a spin-polarised core-hole run (50 atoms, 36 k-points): 79 s on 16 vCPUs (AMD EPYC).", "Together these used 22 vCPU-hours."]}}